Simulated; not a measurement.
{"material": "amorphous B₇₄N₂₆ at 3.061 g/cm³", "nominal_atomic_percent": {"B": 74.0, "N": 26.0}, "how_its_cells_were_made": "Learned potentials (NEPs) cooled 6 melts of about 100 atoms (starting temperature 3800 to 4600 K) at 8.7 to 36 K/ps, at the stated density. Of several coolings of each, the amorphous one of lowest energy was annealed by the learned potential PET-MAD. The amorphous ones were 6 from NEP89. VASP, in r²SCAN+rVV10 without spin, then relaxed each glass's atoms at 0 K. Springs hindered gas molecules from forming while it was hot. The density is an input. So fast a quench leaves far more dangling bonds than a real film has, and the composition may really crystallise or unmix.", "cell": "Number 3 of 6. One cell's values scatter about the glass's.", "atoms_in_the_cell": {"B": 74, "N": 26}, "structure": {"method": "A learned potential's quench, last relaxed in r²SCAN+rVV10 by our DFT code.", "cubic_cell_side_angstrom": 8.579, "positions_angstrom": {"B": [[2.62, 3.7, 2.19], [1.98, 6.69, 5.4], [1.08, 2.84, 2.42], [7.33, 4.48, 0.79], [6.09, 2.59, 8.48], [7.17, 3.41, 4.28], [0.22, 4.26, 1.96], [4.8, 3.95, 4.66], [2.71, 6.9, 3.94], [5.34, 7.34, 2.78], [8.53, 2.59, 1.27], [8.15, 7.9, 7.84], [6.25, 4.78, 4.0], [6.55, 3.37, 6.15], [1.92, 2.92, 6.19], [7.06, 6.33, 1.31], [7.94, 8.35, 2.2], [5.81, 1.98, 2.29], [1.07, 2.16, 3.99], [7.06, 1.82, 1.07], [1.84, 5.27, 4.41], [5.08, 0.51, 7.55], [1.8, 8.29, 4.84], [0.12, 1.0, 5.84], [6.97, 7.31, 3.06], [2.95, 4.07, 8.39], [3.82, 1.93, 0.74], [1.86, 6.09, 7.68], [3.74, 1.17, 3.22], [3.87, 6.27, 0.65], [4.87, 8.34, 1.46], [7.47, 5.5, 7.03], [1.17, 7.63, 8.17], [7.55, 6.0, 3.98], [7.21, 0.24, 0.47], [1.23, 2.14, 8.5], [0.13, 3.71, 3.59], [4.23, 2.64, 6.85], [6.13, 6.93, 8.46], [3.22, 0.59, 5.62], [0.3, 5.94, 5.14], [5.47, 5.4, 5.42], [6.43, 7.62, 5.91], [5.54, 1.33, 5.05], [4.11, 7.0, 6.8], [2.98, 5.36, 2.9], [7.53, 1.42, 2.57], [4.56, 5.65, 2.11], [1.04, 8.02, 2.1], [0.7, 0.56, 7.39], [8.31, 3.56, 5.41], [7.25, 1.21, 6.52], [3.24, 3.82, 4.03], [2.53, 0.73, 7.49], [0.42, 5.34, 3.45], [4.45, 7.56, 4.25], [8.13, 1.8, 8.32], [6.52, 1.93, 3.81], [7.71, 7.46, 4.8], [0.04, 5.67, 0.94], [4.93, 4.06, 1.55], [1.97, 0.77, 3.39], [0.82, 4.74, 7.41], [0.25, 0.61, 3.4], [3.42, 4.84, 6.13], [2.24, 8.45, 0.91], [2.54, 2.39, 3.27], [5.23, 4.81, 7.77], [8.33, 7.45, 0.88], [5.72, 3.42, 3.19], [3.74, 7.03, 2.59], [6.2, 5.84, 2.7], [1.75, 5.3, 1.5], [1.5, 6.48, 2.71]], "N": [[7.12, 6.98, 7.2], [6.21, 4.79, 6.62], [4.55, 1.21, 1.95], [4.28, 0.56, 4.51], [5.1, 6.87, 5.53], [4.81, 1.92, 8.08], [2.5, 1.29, 0.35], [2.96, 1.88, 6.4], [0.71, 2.39, 5.46], [2.9, 6.2, 6.5], [1.63, 3.41, 7.7], [2.41, 4.13, 5.3], [3.48, 7.69, 1.2], [0.2, 8.53, 4.75], [3.97, 4.07, 7.29], [2.62, 5.46, 0.28], [8.16, 4.97, 8.27], [4.83, 6.26, 8.04], [3.76, 8.46, 7.01], [3.58, 3.39, 1.08], [5.91, 4.03, 0.39], [5.21, 2.76, 5.68], [7.15, 2.47, 7.32], [5.78, 8.37, 0.19], [6.04, 0.47, 6.32], [8.58, 4.86, 6.11]]}}, "density": {"method": "It's an input.", "g_per_cm3": 3.06}, "pressure": {"method": "The static pressure at that density, in r²SCAN+rVV10 by our DFT code.", "known_error": "It was within 1.5 GPa of VASP's in 19 films. It depends on the quench, and isn't a prediction of a deposited film's stress.", "caution": "Some of these results are doubtful; see the notes after them.", "gpa": 15.5, "notes_on_the_results": {"caution": ["At this density the quenched network is strongly compressed, so the values below aren't those of a film that is free of stress."]}}, "thermal_conductivity": {"method": "Calculated by the harmonic theory of Allen and Feldman, in r²SCAN+rVV10 without spin, by our plane-wave PAW DFT code. That relaxed the cell's atoms again at its volume, to 0.003 eV/Å, and found its force constants by perturbation theory, at 500 eV and the k-point (¼, ¼, ¼). They were interpolated to 4×4×4 wavevectors. The long-ranged forces of the Born charges are left out in this cell, where the filled and empty levels at that k-point, which may be a defect's, lie within 0.5 eV, and the levels there are smeared by 0.05 eV. A mode's diffusivity sums its couplings to the others by the heat flux, and we gave that sum's delta function a Gaussian's standard deviation of 2.5 meV, which is four spacings of the lower half of the modes. The modes have Bose–Einstein statistics, and the structure is frozen at every temperature. Anharmonicity, the long free paths of sound waves, any electrons' heat and a film's interfaces are left out.", "known_error": "It failed its check, and can read far too low. For 17 films of silicon nitride, silicon and carbon at room temperature, it gave a median 0.7 of the measured value, and 0.4 to 1.0 for eight in ten. It told them apart no better than one constant does. Hydrogenated silicon came out at a third of the measured value, and a bulk diamond-like carbon at under a tenth. Three carbon films read 0.8 to 1.5 at room temperature, and 0.4 to 0.9 at 100 K.", "cautions": ["Some of these results are doubtful; see the notes after them."], "at_300_k_w_per_m_k": 2.23, "along_x_y_and_z_at_300_k_w_per_m_k": [2.11, 2.38, 2.19], "by_temperature_w_per_m_k": {"100 K": 0.496, "150 K": 0.975, "200 K": 1.46, "250 K": 1.88, "300 K": 2.23, "400 K": 2.72, "500 K": 3.04, "600 K": 3.24}, "notes_on_the_results": {"cautions": ["In this cell, halving or doubling the Gaussian changes the value at 300 K by 13%.", "In this cell, halving or doubling the Gaussian changes the value at 100 K by 42%."]}}, "run_times": ["r²SCAN+rVV10 relaxation, perturbation theory and Allen–Feldman sums in our DFT code (100 atoms): 232 s on 16 vCPUs (AMD EPYC)."]}